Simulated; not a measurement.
{"formula": "Cs2Cu2AuI6", "space_group": "C2/m", "property": "refractive index and optical absorption", "method": {"name": "r²SCAN+rVV10 by independent particles, moved to HSE06's gap, without excitons, local fields, phonons or spin–orbit coupling", "program": "dft", "known_error": "We have no test on magnets, and in our tests on 54 other crystals with direct gaps over 1.2 eV, it missed the refractive index measured below the gap by 3% on average."}, "notes": ["The onsets share the error of HSE06's gap. We have no test on such magnets, and in our tests on 44 magnetic insulators of 3d metals HSE06 missed the measured gap by 0.7 eV on average.", "The remaining notes are on the crystal's structure and ground state.", "r²SCAN binds monovalent Cu in halides too weakly against divalent Cu and the metal, by 0.3 to 0.5 eV for each Cu atom in our tests against measurement. So it makes the real CuCl, CuBr and CuI unstable, and halides with less Cu too stable.", "r²SCAN+rVV10 can choose the wrong magnetic order, or give one to a crystal that really has none."], "caution": "Some of these results are doubtful; see the notes after them.", "values": {"refractive_index_at_long_wavelengths": 3.16, "electronic_permittivity": 11.4, "refractive_index_at_589_nm": 1.77, "refractive_index_at_589_nm_by_polarisation": {"along b": 1.08, "at 29° from c": 2.0, "at 36° from a": 2.23}, "birefringence_at_long_wavelengths": 2.722, "birefringence_at_589_nm": 1.151, "abbe_number": null, "onset_of_direct_absorption_at_1_per_μm_eV": 0.77, "onset_above_band_gap_eV": 0.1, "onset_of_direct_absorption_at_10_per_μm_eV": 0.77, "direct_absorption_at_589_nm_per_μm": 11, "efficiency_of_an_ideal_solar_cell_0.5_μm_thick_by_direct_absorption_percent": 20.3}, "structure": {"cell": {"a": 15.382, "b": 7.865, "c": 6.825, "beta": 96.3}, "sites": [["Cs", "4i", 0.1924, 0, 0.7238], ["Cu", "4i", 0.4773, 0, 0.2918], ["Au", "2a", 0, 0, 0], ["I", "4i", 0.3139, 0, 0.2478], ["I", "8j", 0.0739, 0.2442, 0.259]], "relaxed_in": "r²SCAN+rVV10", "starting_structure": "a calculated one from the Alexandria database"}, "ground_state": {"method": "r²SCAN+rVV10", "program": "dft", "energy_above_hull_meV_per_atom": 64, "magnetic_order": "antiferromagnetic"}, "notes_on_the_results": {"notes": ["Every transition is moved up by 0.55 eV, which makes the least direct gap 0.77 eV, as in HSE06. The band gap in HSE06 is 0.66 eV, and without phonons nothing is absorbed between the two.", "The transition across r²SCAN+rVV10's least direct gap is weak: its Kane energy 2|p|²/m is 0.30 eV, as a mean over polarisations. No transition at that point up to 3.0 eV higher has a mean Kane energy of 1 eV. But absorption is strong just above that gap, so the transition across the least direct gap doesn't describe the edge.", "The polarisations' onsets lie close together: their spread, from where one reaches 1 per μm to where all do, is 0.01 eV.", "Up to 8 eV, the mean ε₂, smoothed by 0.1 eV, has 6 peaks, of which the lowest in energy and the most prominent are 25 at 0.8 eV, 4.4 at 1.3 eV, 2.0 at 2.7 eV and 5.6 at 7.3 eV.", "Light of 589 nm lies above the direct gap, so the index there is the real part of a complex one, which we haven't tested and which can change fast with the wavelength. The mean index rises by 0.2172 from 656 to 486 nm, for an Abbe number of 3.5, which doesn't count, since the crystal absorbs at or near those wavelengths.", "The mean indices, the absorption, its onsets and the efficiency are from n and k averaged over the three principal polarisations, whose permittivities are the eigenvalues of the complex tensor. The electronic permittivity is the mean of those eigenvalues in the static limit, and so needn't be the mean index squared. At 589 nm the three polarisations have indices of 1.08, 2.00 and 2.23, and coefficients 4πk/λ of 30, 2.1 and 1.7 per μm. Where the polarisations differ much, a real film or powder can be far from their mean, depending on its grains' size and orientation. Strong transitions at lower photon energies push at least one polarisation's ε₁ near or below zero there. Local fields and those transitions' lifetimes would move and weaken that resonance, so the values at this wavelength are only rough.", "Sunlight (AM1.5G) offers 61.1 mA/cm² above the band gap of 0.66 eV, of which a film 500 nm thick on a mirror, with no reflection at its front, absorbs 56.6 by direct transitions. With only the radiative loss of a perfect absorber with that gap, a film's efficiency would be 20.3%. That is as uncertain as the absorption near the edge.", "The shift exceeds the gap that it corrects, so the strength of the absorption near the edge is uncertain. Where that absorption is strong, the index is uncertain too, even at long wavelengths. In a magnet one shift for all transitions is crude, and those within an ion's own shell, which colour many such crystals, are missing. Its magnetic order, with its orbitals, has less symmetry than the given structure, and so adds to any difference between polarisations. Domains, or warmth, would average that part out. If p, d or f levels of Au and I form a band edge, spin–orbit coupling mixes them, which can brighten a weak or forbidden transition, though not one that parity forbids.", "The remaining notes are on the crystal's structure and ground state.", "The crystal's relaxation moved far from the starting structure.", "The ground state's band edges weren't searched for again with spin–orbit coupling, so its gap with that may be too wide.", "In r²SCAN+rVV10, a gap as narrow as this crystal's is often half the real one, or less."]}, "run_times": {"this_property": ["HSE06 single point with band energies, 2 runs (22 atoms, 12 k-points, spin-polarised): 2.8 min (bands at 8 k-points) and 4.2 min (bands at 7 k-points) on 32 vCPUs (Intel Xeon).", "PBEsol+U single point (22 atoms, 4 k-points, spin-polarised): 35 s on 4 vCPUs (Intel Xeon).", "HSE06 single point (22 atoms, 12 k-points, spin-polarised): 80 s on 32 vCPUs (Intel Xeon).", "r²SCAN+rVV10 single point with independent-particle optics (22 atoms, 128 k-points, 315 bands, k·p interpolation between the k-points, spin-polarised): 15 min on 16 vCPUs (Intel Xeon).", "r²SCAN+rVV10 single point with independent-particle optics (22 atoms, 128 k-points, 1 k-point for the optics, 30 empty bands, spin-polarised): 10 min on 16 vCPUs (Intel Xeon).", "Together these used 11 vCPU-hours."]}}